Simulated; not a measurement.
{"formula": "PbSnTe2", "space_group": "P4/mmm", "property": "effective masses", "method": {"name": "r²SCAN+rVV10 without spin–orbit coupling or phonons, as the bare bands' conductivity masses, averaged over each edge's carriers at 300 K", "program": "The DFT code and BoltzTraP2 26.3.1", "known_error": "In our tests on two lead chalcogenides, of whose gaps spin–orbit coupling takes much, masses without it were about four times the measured ones or more."}, "notes": ["A carrier's mass is the harmonic mean over directions.", "The distance to the next band is the least at one k-point, among the states within 0.1 eV of the edge.", "The remaining notes are on the crystal's structure and ground state.", "Without spin–orbit coupling, the gap in r²SCAN+rVV10 of a compound of Pb, Bi or Po can be far wider than the real one, as it is in PbTe and Bi₂Te₃.", "With spin–orbit coupling a gap in r²SCAN+rVV10 is usually too narrow, so it needn't be nearer the real one than the gap without."], "caution": "Some of these results are doubtful; see the notes after them.", "structure": {"cell": {"a": 4.537, "c": 6.414}, "sites": [["Pb", "1a", 0, 0, 0], ["Sn", "1d", 0.5, 0.5, 0.5], ["Te", "1b", 0, 0, 0.5], ["Te", "1c", 0.5, 0.5, 0]], "relaxed_in": "r²SCAN+rVV10", "starting_structure": "an ordered model of a disordered alloy, made by putting other elements into a structure from the Materials Project or the Crystallography Open Database and relaxing it with the learned potential PET-OMat"}, "values": {"electron_mass_mₑ": 0.16, "electron_masses_by_direction_mₑ": {"in the ab plane": 0.15, "along c": 0.2}, "electron_density_of_states_mass_mₑ": 0.31, "effective_density_of_conduction_states_at_300_K_per_cm3": 4.4e+18, "conduction_bottom_at": "R", "distance_to_the_next_conduction_band_eV": 0.0, "hole_mass_mₑ": 0.039, "hole_masses_by_direction_mₑ": {"in the ab plane": 0.039, "along c": 0.038}, "hole_density_of_states_mass_mₑ": 0.052, "effective_density_of_valence_states_at_300_K_per_cm3": 3e+17, "valence_top_at": "R", "distance_to_the_next_valence_band_eV": 0.68}, "measured": ["Measured on Pb0.50Sn0.50Te (alloy): hole mass 0.385 m_e (4.5e+20 carriers per cm³, 77 K, electric susceptibility mass, p-type, infrared reflectivity).", "Measured on Pb0.50Sn0.50Te (alloy, NaCl type, Fm-3m): hole mass 0.385 m_e (4.5e+20 carriers per cm³, 77 K, susceptibility mass, p-type, Drude fit, infrared reflectivity)."], "ground_state": {"method": "r²SCAN+rVV10", "program": "dft", "energy_above_hull_meV_per_atom": 8, "magnetic_order": "none"}, "notes_on_the_results": {"notes": ["Spin–orbit coupling, which is left out, takes much of HSE06's gap, so the real masses may be far from these, and even several times lighter.", "With spin–orbit coupling HSE06 leaves little or no gap, so the real crystal may be a semimetal without these band edges."]}, "run_times": {"this_property": ["r²SCAN+rVV10 single point with band energies, 4 runs (4 atoms, 245 k-points): from 9 s (bands at 50 k-points) to 10 s (bands at 254 k-points) on 4 vCPUs (AMD EPYC), summing to 38 s.", "r²SCAN+rVV10 single point with band energies, 2 runs (4 atoms, 245 k-points, bands at 320 k-points): 5 to 6 s each on 16 vCPUs (AMD EPYC).", "BoltzTraP2, band interpolation and Boltzmann transport (4 atoms, 6 bands, 734 irreducible k-points): 23 s on 4 vCPUs (Intel Xeon).", "Together these used 7.0 vCPU-minutes."]}}